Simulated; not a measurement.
{"material": "amorphous ZrO₂ on SiGe", "family": "amorphous oxides melted in DFT on cubic channels", "design": {"channel": "SiGe", "host": "Zr", "guest": null, "share": 0.3, "nitrogen": 0}, "what": "one periodic stack of amorphous ZrO₂ and SiGe(001), with two interfaces", "formula": "Zr38Ge44O92Si44", "method": "A stack is periodic, with two abrupt interfaces on SiGe(001), and has no native oxide, interlayer, hydrogen or fixed charge. The insulator has just enough extra anions to take the electrons of the faces' cut bonds. The channel is an unstrained, ordered cell of eight atoms, and not a random alloy. The insulator was first melted and quenched between the faces by the learned potential PET-MAD. It was melted again by Langevin dynamics in r²SCAN (420 eV, Γ point, steps of 3 fs, every mass set to 25 u), for 3.6 ps at 4500 K, and cooled over 8.1 ps. The channel was held as the potential had left it, and its outer three planes were freed below 1100 K. Then r²SCAN relaxed it for up to about eight steps at one k-point, with the channel's inner planes held, and lined up the two sides by the potentials at their atoms. The insulator's edges are medians over 6 cells of the glass alone, which PET-MAD quenched and r²SCAN relaxed. They are from PBE0 with 1/ε∞ of exact exchange, in one snapshot of PET-MAD's zero-point and 300 K vibrations. The channel's edges are HSE06's at r²SCAN's lattice, with the valence edge raised as spin–orbit coupling raises r²SCAN's. The code is our DFT code, but for the channel's lattice and spin–orbit shift and the glass's ε∞, which are VASP's.", "check_against_measurements": {"summary": "This method failed its check, on eight pairs whose measured values were already known, all by internal photoemission in one group. The insulator's conduction edge over the channel's valence edge was 0.46 eV off about its mean miss (root mean square), where 0.35 was asked. The same stacks gave about 0.6 without the DFT melt, and one value for every pair would give 0.22. The edge lay 0.4 eV too low on silicon, on average, with ZrO₂'s 0.9 eV too low, and 0.4 eV too high on Ge and GaAs. Barriers for holes weren't scored. The channel's gap, which the barrier for electrons subtracts, is unchecked, as are the density, the permittivity and the bonds.", "properties": {}}, "caveats": ["The channel's faces keep much of the shape that the potential gave them. In trials, about three quarters of silicon's bonds to the insulator outlasted the DFT melt, and a third of Ge's and GaAs's. A silica-rich glass may melt only in part, as half or more of a silica layer's bonds outlasted it too.", "A stack has a gap if r²SCAN gives it over 0.3 eV at its one k-point. The others are averaged in, and the mean is unsound if they are the majority.", "By our own rule, a cell is partly crystallised if its cations' strongest Bragg peak is over half a perfect crystal's. Glassy ones have 0.15 to 0.4 of it, and some lie between.", "The hybrid's gaps of these glasses can miss those of real films by about 2 eV either way. Silica's is 9.9 eV against a measured 8.9 (Afanas'ev and Stesmans, 2000)."], "this_stack": {"electron_barrier_ev": 1.533, "hole_barrier_ev": 3.035, "r2scan_gap_at_one_k_point_ev": 0.317}, "mean_of_all_stacks": {"electron_barrier_ev": 1.351, "hole_barrier_ev": 3.216, "percent_with_a_gap": 100.0}, "partly_crystallised": false, "strongest_bragg_peak_of_the_cations": 0.259, "mean_atom_of_the_channel_faces": {"bonds_to_insulator_anions": 2.062, "bonds_to_insulator_cations": 0.0, "bonds_along_the_face": 0.0, "share_with_under_four_bonds": 0.188}, "largest_force_left_ev_angstrom": 0.102, "without_the_dft_melt": {"electron_barrier_ev": 1.21, "hole_barrier_ev": 3.357}, "share_of_face_bonds_that_outlasted_the_dft_melt": 0.41, "share_of_insulator_bonds_that_outlasted_it": 0.13, "oxygen_oxygen_bonds": 0, "structure_from_learned_potential": {"lattice_angstrom": [[11.106, 0.0, 0.0], [0.0, 11.106, 0.0], [0.0, 0.0, 29.768]], "sites_fractional": [["Si", 0.9863, 0.9799, 0.4669], ["Ge", 0.2734, 0.2835, 0.4617], ["Si", 0.0153, 0.5376, 0.4886], ["Ge", 0.2331, 0.7365, 0.4684], ["Si", 0.5346, 0.027, 0.4738], ["Ge", 0.7339, 0.2441, 0.4637], ["Si", 0.4818, 0.4852, 0.4658], ["Ge", 0.7784, 0.7777, 0.4587], ["Si", 0.1138, 0.3949, 0.4229], ["Ge", 0.3886, 0.1238, 0.4234], ["Si", 0.1209, 0.8744, 0.4202], ["Ge", 0.3748, 0.6242, 0.4202], ["Si", 0.6152, 0.3777, 0.4182], ["Ge", 0.8833, 0.1251, 0.421], ["Si", 0.6219, 0.8879, 0.4206], ["Ge", 0.8941, 0.6143, 0.4224], ["Si", 0.0088, 0.2541, 0.3754], ["Ge", 0.25, 0.0032, 0.3758], ["Si", 0.0042, 0.7481, 0.3733], ["Ge", 0.2456, 0.5006, 0.3729], ["Si", 0.5018, 0.2483, 0.3725], ["Ge", 0.7496, 0.0063, 0.373], ["Si", 0.5039, 0.752, 0.3753], ["Ge", 0.7491, 0.503, 0.3748], ["Si", 0.1223, 0.125, 0.3265], ["Ge", 0.3778, 0.375, 0.3265], ["Si", 0.1223, 0.625, 0.3265], ["Ge", 0.3778, 0.875, 0.3265], ["Si", 0.6223, 0.125, 0.3265], ["Ge", 0.8778, 0.375, 0.3265], ["Si", 0.6223, 0.625, 0.3265], ["Ge", 0.8778, 0.875, 0.3265], ["Si", 0.0027, 0.0, 0.2798], ["Ge", 0.2472, 0.25, 0.2798], ["Si", 0.0027, 0.5, 0.2798], ["Ge", 0.2472, 0.75, 0.2798], ["Si", 0.5027, 0.0, 0.2798], ["Ge", 0.7472, 0.25, 0.2798], ["Si", 0.5027, 0.5, 0.2798], ["Ge", 0.7472, 0.75, 0.2798], ["Si", 0.1223, 0.375, 0.2332], ["Ge", 0.3778, 0.125, 0.2332], ["Si", 0.1223, 0.875, 0.2332], ["Ge", 0.3778, 0.625, 0.2332], ["Si", 0.6223, 0.375, 0.2332], ["Ge", 0.8778, 0.125, 0.2332], ["Si", 0.6223, 0.875, 0.2332], ["Ge", 0.8778, 0.625, 0.2332], ["Si", 0.0027, 0.25, 0.1865], ["Ge", 0.2472, 0.0, 0.1865], ["Si", 0.0027, 0.75, 0.1865], ["Ge", 0.2472, 0.5, 0.1865], ["Si", 0.5027, 0.25, 0.1865], ["Ge", 0.7472, 0.0, 0.1865], ["Si", 0.5027, 0.75, 0.1865], ["Ge", 0.7472, 0.5, 0.1865], ["Si", 0.1223, 0.125, 0.1399], ["Ge", 0.3778, 0.375, 0.1399], ["Si", 0.1223, 0.625, 0.1399], ["Ge", 0.3778, 0.875, 0.1399], ["Si", 0.6223, 0.125, 0.1399], ["Ge", 0.8778, 0.375, 0.1399], ["Si", 0.6223, 0.625, 0.1399], ["Ge", 0.8778, 0.875, 0.1399], ["Si", 0.0061, 0.9972, 0.0914], ["Ge", 0.2529, 0.2477, 0.0927], ["Si", 0.0054, 0.4979, 0.0966], ["Ge", 0.249, 0.7517, 0.0901], ["Si", 0.5082, 0.9958, 0.0942], ["Ge", 0.7521, 0.2455, 0.0933], ["Si", 0.4969, 0.5054, 0.0924], ["Ge", 0.7473, 0.7504, 0.0927], ["Si", 0.125, 0.3802, 0.0497], ["Ge", 0.3908, 0.1219, 0.0487], ["Si", 0.1229, 0.8761, 0.0413], ["Ge", 0.3874, 0.6373, 0.0399], ["Si", 0.6167, 0.3702, 0.0523], ["Ge", 0.8895, 0.1274, 0.0443], ["Si", 0.6259, 0.8769, 0.0447], ["Ge", 0.8872, 0.6251, 0.0527], ["Si", 0.0424, 0.2327, 0.0029], ["Ge", 0.2663, 0.0047, 0.9987], ["Si", 0.0084, 0.7285, 0.0005], ["Ge", 0.2227, 0.5278, 0.0024], ["Si", 0.5288, 0.2292, 0.0032], ["Ge", 0.7389, 0.0201, 0.9984], ["Si", 0.4928, 0.7883, 0.9916], ["Ge", 0.7513, 0.4956, 0.0137], ["O", 0.52, 0.105, 0.8953], ["Zr", 0.0223, 0.317, 0.7413], ["Zr", 0.3508, 0.3489, 0.5679], ["O", 0.2996, 0.8007, 0.5159], ["Zr", 0.1285, 0.9094, 0.6246], ["Zr", 0.9795, 0.629, 0.7695], ["O", 0.9726, 0.2495, 0.5724], ["O", 0.9194, 0.6439, 0.6137], ["O", 0.9211, 0.471, 0.7407], ["Zr", 0.1385, 0.1346, 0.9166], ["Zr", 0.3852, 0.396, 0.917], ["O", 0.007, 0.8675, 0.5794], ["O", 0.5624, 0.9049, 0.8539], ["O", 0.239, 0.2454, 0.6051], ["O", 0.8428, 0.9824, 0.8536], ["O", 0.2575, 0.0072, 0.6732], ["O", 0.3309, 0.6803, 0.6933], ["O", 0.7252, 0.7461, 0.5148], ["O", 0.3888, 0.8877, 0.9774], ["Zr", 0.9292, 0.8865, 0.9063], ["Zr", 0.3053, 0.3504, 0.7368], ["O", 0.1576, 0.4292, 0.7704], ["Zr", 0.8685, 0.4091, 0.5561], ["Zr", 0.8882, 0.7496, 0.5616], ["O", 0.2833, 0.035, 0.9357], ["O", 0.3877, 0.3889, 0.491], ["O", 0.0073, 0.4351, 0.8856], ["O", 0.8467, 0.5812, 0.8163], ["O", 0.9084, 0.5891, 0.525], ["O", 0.6653, 0.3052, 0.6981], ["Zr", 0.1511, 0.4006, 0.8396], ["O", 0.9793, 0.2172, 0.6849], ["O", 0.0612, 0.0861, 0.6227], ["O", 0.2303, 0.2862, 0.8861], ["Zr", 0.4487, 0.9034, 0.7961], ["O", 0.93, 0.7007, 0.7103], ["Zr", 0.2409, 0.6917, 0.8279], ["O", 0.3117, 0.5221, 0.8426], ["O", 0.6223, 0.7575, 0.678], ["O", 0.2632, 0.9425, 0.7744], ["Zr", 0.8886, 0.1801, 0.6268], ["O", 0.0513, 0.0566, 0.5058], ["O", 0.7973, 0.3345, 0.6167], ["O", 0.3583, 0.0451, 0.8402], ["Zr", 0.6701, 0.1536, 0.748], ["O", 0.0857, 0.0792, 0.8551], ["O", 0.4279, 0.8779, 0.7202], ["Zr", 0.7353, 0.4276, 0.7431], ["O", 0.0826, 0.5798, 0.8299], ["O", 0.545, 0.5566, 0.5065], ["O", 0.6248, 0.0573, 0.6906], ["O", 0.7713, 0.327, 0.5129], ["O", 0.676, 0.6081, 0.9823], ["O", 0.1088, 0.6319, 0.9838], ["O", 0.0236, 0.4099, 0.5149], ["Zr", 0.2414, 0.8265, 0.722], ["Zr", 0.9227, 0.8976, 0.7332], ["O", 0.8245, 0.3806, 0.9817], ["Zr", 0.4803, 0.1851, 0.8301], ["O", 0.2353, 0.0025, 0.5748], ["O", 0.7711, 0.056, 0.6111], ["O", 0.1388, 0.731, 0.7684], ["O", 0.5448, 0.7862, 0.9388], ["Zr", 0.1784, 0.1857, 0.6679], ["Zr", 0.8038, 0.6874, 0.6626], ["O", 0.8104, 0.2101, 0.8838], ["O", 0.3266, 0.8164, 0.8658], ["O", 0.4149, 0.492, 0.7499], ["Zr", 0.7114, 0.7245, 0.8147], ["O", 0.7373, 0.5249, 0.6828], ["O", 0.6323, 0.1383, 0.9831], ["O", 0.1707, 0.3632, 0.6894], ["O", 0.2646, 0.7919, 0.616], ["Zr", 0.9343, 0.6109, 0.8758], ["O", 0.17, 0.1847, 0.7394], ["Zr", 0.8704, 0.351, 0.9187], ["O", 0.4857, 0.9721, 0.5203], ["Zr", 0.6178, 0.6527, 0.5553], ["Zr", 0.499, 0.4852, 0.8107], ["O", 0.7326, 0.7816, 0.5996], ["Zr", 0.9047, 0.1161, 0.8117], ["Zr", 0.3763, 0.8905, 0.5657], ["O", 0.2975, 0.5057, 0.5888], ["O", 0.9246, 0.7624, 0.9582], ["O", 0.0143, 0.2583, 0.9491], ["O", 0.4735, 0.7282, 0.5837], ["O", 0.6612, 0.1334, 0.8205], ["O", 0.8952, 0.8746, 0.4875], ["O", 0.4861, 0.9653, 0.6264], ["O", 0.8025, 0.0314, 0.7574], ["O", 0.0258, 0.0033, 0.9372], ["O", 0.5064, 0.3342, 0.5975], ["Zr", 0.1247, 0.1467, 0.5568], ["O", 0.126, 0.6324, 0.4928], ["O", 0.0361, 0.7656, 0.8749], ["Zr", 0.695, 0.0642, 0.8846], ["O", 0.081, 0.8726, 0.6914], ["O", 0.0405, 0.2614, 0.8092], ["O", 0.8328, 0.2617, 0.7658], ["O", 0.8205, 0.8851, 0.6781], ["O", 0.4829, 0.3503, 0.8589], ["O", 0.636, 0.5795, 0.7643], ["Zr", 0.3639, 0.6333, 0.6275], ["Zr", 0.4236, 0.9326, 0.9031], ["O", 0.3696, 0.2175, 0.6918], ["O", 0.4955, 0.5297, 0.9239], ["O", 0.3776, 0.7255, 0.7834], ["O", 0.5048, 0.5452, 0.6554], ["O", 0.2485, 0.4669, 0.9496], ["O", 0.7052, 0.5204, 0.5846], ["O", 0.5979, 0.8085, 0.7717], ["O", 0.0235, 0.0224, 0.7741], ["O", 0.5874, 0.616, 0.8472], ["O", 0.1601, 0.1477, 0.9928], ["O", 0.3211, 0.2574, 0.798], ["Zr", 0.6321, 0.4112, 0.6388], ["O", 0.4939, 0.0815, 0.7641], ["Zr", 0.437, 0.0441, 0.6886], ["Zr", 0.51, 0.687, 0.7227], ["Zr", 0.1955, 0.0974, 0.8001], ["O", 0.5969, 0.3408, 0.7825], ["O", 0.4534, 0.2894, 0.9631], ["O", 0.765, 0.9746, 0.9408], ["O", 0.8743, 0.7873, 0.7843], ["Zr", 0.6685, 0.9334, 0.6404], ["O", 0.2483, 0.2375, 0.5194], ["Zr", 0.6408, 0.6285, 0.9172], ["O", 0.7822, 0.7406, 0.8799], ["O", 0.6331, 0.1304, 0.4852], ["O", 0.7896, 0.5127, 0.9055]]}, "structure_after_r2scan_melt": {"lattice_angstrom": [[11.106, 0.0, 0.0], [0.0, 11.106, 0.0], [0.0, 0.0, 29.768]], "sites_fractional": [["Si", 0.0021, 0.9713, 0.4674], ["Ge", 0.2619, 0.2708, 0.4719], ["Si", 0.0596, 0.5359, 0.5051], ["Ge", 0.2719, 0.7456, 0.4804], ["Si", 0.5327, 0.0421, 0.4707], ["Ge", 0.7604, 0.2365, 0.4696], ["Si", 0.4921, 0.4711, 0.4706], ["Ge", 0.7728, 0.7809, 0.4587], ["Si", 0.1272, 0.3873, 0.4211], ["Ge", 0.3815, 0.1346, 0.4236], ["Si", 0.1383, 0.8544, 0.4238], ["Ge", 0.3959, 0.629, 0.4262], ["Si", 0.6311, 0.3713, 0.4241], ["Ge", 0.8968, 0.1209, 0.4216], ["Si", 0.6232, 0.897, 0.4215], ["Ge", 0.8785, 0.6321, 0.4152], ["Si", 0.0094, 0.256, 0.3753], ["Ge", 0.2503, 0.0003, 0.3772], ["Si", 0.0105, 0.7542, 0.3731], ["Ge", 0.2574, 0.5096, 0.3751], ["Si", 0.5072, 0.2513, 0.3735], ["Ge", 0.7541, 0.0079, 0.3733], ["Si", 0.5111, 0.7568, 0.3755], ["Ge", 0.7424, 0.4995, 0.3743], ["Si", 0.1223, 0.125, 0.3265], ["Ge", 0.3778, 0.375, 0.3265], ["Si", 0.1223, 0.625, 0.3265], ["Ge", 0.3778, 0.875, 0.3265], ["Si", 0.6223, 0.125, 0.3265], ["Ge", 0.8778, 0.375, 0.3265], ["Si", 0.6223, 0.625, 0.3265], ["Ge", 0.8778, 0.875, 0.3265], ["Si", 0.0027, 0.0, 0.2798], ["Ge", 0.2472, 0.25, 0.2798], ["Si", 0.0027, 0.5, 0.2798], ["Ge", 0.2472, 0.75, 0.2798], ["Si", 0.5027, 0.0, 0.2798], ["Ge", 0.7472, 0.25, 0.2798], ["Si", 0.5027, 0.5, 0.2798], ["Ge", 0.7472, 0.75, 0.2798], ["Si", 0.1223, 0.375, 0.2332], ["Ge", 0.3778, 0.125, 0.2332], ["Si", 0.1223, 0.875, 0.2332], ["Ge", 0.3778, 0.625, 0.2332], ["Si", 0.6223, 0.375, 0.2332], ["Ge", 0.8778, 0.125, 0.2332], ["Si", 0.6223, 0.875, 0.2332], ["Ge", 0.8778, 0.625, 0.2332], ["Si", 0.0027, 0.25, 0.1865], ["Ge", 0.2472, 0.0, 0.1865], ["Si", 0.0027, 0.75, 0.1865], ["Ge", 0.2472, 0.5, 0.1865], ["Si", 0.5027, 0.25, 0.1865], ["Ge", 0.7472, 0.0, 0.1865], ["Si", 0.5027, 0.75, 0.1865], ["Ge", 0.7472, 0.5, 0.1865], ["Si", 0.1223, 0.125, 0.1399], ["Ge", 0.3778, 0.375, 0.1399], ["Si", 0.1223, 0.625, 0.1399], ["Ge", 0.3778, 0.875, 0.1399], ["Si", 0.6223, 0.125, 0.1399], ["Ge", 0.8778, 0.375, 0.1399], ["Si", 0.6223, 0.625, 0.1399], ["Ge", 0.8778, 0.875, 0.1399], ["Si", 0.9993, 0.004, 0.0926], ["Ge", 0.2503, 0.2498, 0.092], ["Si", 0.9994, 0.4989, 0.0937], ["Ge", 0.2503, 0.7493, 0.0917], ["Si", 0.5056, 0.9989, 0.0916], ["Ge", 0.7487, 0.2454, 0.0939], ["Si", 0.4981, 0.5018, 0.0905], ["Ge", 0.7461, 0.75, 0.0908], ["Si", 0.1157, 0.3758, 0.0454], ["Ge", 0.3878, 0.1278, 0.0443], ["Si", 0.1277, 0.8831, 0.0482], ["Ge", 0.3732, 0.6262, 0.0381], ["Si", 0.6187, 0.362, 0.0468], ["Ge", 0.8642, 0.1184, 0.0423], ["Si", 0.6223, 0.8791, 0.0413], ["Ge", 0.8702, 0.6161, 0.0461], ["Si", 0.0108, 0.2268, 0.002], ["Ge", 0.2503, 0.0067, 0.0024], ["Si", 0.9826, 0.6999, 0.9872], ["Ge", 0.2148, 0.5191, 0.9964], ["Si", 0.5218, 0.2334, 0.9953], ["Ge", 0.7328, 0.0099, 0.9852], ["Si", 0.4792, 0.7809, 0.9942], ["Ge", 0.7352, 0.4922, 0.0022], ["O", 0.4862, 0.987, 0.8868], ["Zr", 0.0148, 0.1363, 0.6691], ["Zr", 0.1446, 0.0492, 0.5718], ["O", 0.4803, 0.9921, 0.5186], ["Zr", 0.2608, 0.0112, 0.7028], ["Zr", 0.5881, 0.0289, 0.7486], ["O", 0.9068, 0.7224, 0.6192], ["O", 0.9598, 0.6354, 0.5182], ["O", 0.6914, 0.3534, 0.7799], ["Zr", 0.87, 0.3621, 0.9014], ["Zr", 0.3622, 0.3557, 0.9041], ["O", 0.2588, 0.2363, 0.7992], ["O", 0.1103, 0.0816, 0.7281], ["O", 0.0771, 0.4406, 0.546], ["O", 0.9851, 0.9743, 0.9128], ["O", 0.1252, 0.0106, 0.6412], ["O", 0.422, 0.6178, 0.5781], ["O", 0.7167, 0.7233, 0.5121], ["O", 0.3823, 0.8933, 0.9838], ["Zr", 0.8987, 0.83, 0.8875], ["Zr", 0.0621, 0.4942, 0.6681], ["O", 0.082, 0.6729, 0.68], ["Zr", 0.8947, 0.3046, 0.5838], ["Zr", 0.6644, 0.1986, 0.652], ["O", 0.2275, 0.2259, 0.8894], ["O", 0.1967, 0.5966, 0.5061], ["O", 0.2028, 0.2065, 0.6751], ["O", 0.9231, 0.9339, 0.6695], ["O", 0.8891, 0.542, 0.7096], ["O", 0.7439, 0.3564, 0.6927], ["Zr", 0.3976, 0.5805, 0.8214], ["O", 0.5484, 0.8494, 0.758], ["O", 0.5945, 0.5256, 0.702], ["O", 0.252, 0.4703, 0.9412], ["Zr", 0.6778, 0.8069, 0.8139], ["O", 0.8839, 0.4924, 0.7987], ["Zr", 0.16, 0.6059, 0.8921], ["O", 0.1838, 0.4917, 0.7208], ["O", 0.858, 0.7726, 0.8198], ["O", 0.257, 0.463, 0.8538], ["Zr", 0.8904, 0.7757, 0.5538], ["O", 0.0753, 0.0377, 0.5079], ["O", 0.5221, 0.3361, 0.6502], ["O", 0.8688, 0.1818, 0.7633], ["Zr", 0.3457, 0.2632, 0.6394], ["O", 0.9779, 0.246, 0.9477], ["O", 0.3825, 0.3747, 0.5815], ["Zr", 0.1211, 0.3259, 0.8411], ["O", 0.2579, 0.69, 0.8371], ["O", 0.8348, 0.2772, 0.522], ["O", 0.8462, 0.1769, 0.6373], ["O", 0.7103, 0.3518, 0.6006], ["O", 0.7035, 0.6763, 0.7698], ["O", 0.0885, 0.6062, 0.9706], ["O", 0.2804, 0.9128, 0.5853], ["Zr", 0.377, 0.0992, 0.8228], ["Zr", 0.8753, 0.07, 0.8146], ["O", 0.4857, 0.2437, 0.8686], ["Zr", 0.1919, 0.3033, 0.735], ["O", 0.9131, 0.4551, 0.6241], ["O", 0.8901, 0.8807, 0.4884], ["O", 0.724, 0.4832, 0.8788], ["O", 0.5258, 0.7022, 0.8411], ["Zr", 0.7591, 0.8698, 0.6504], ["Zr", 0.7582, 0.5159, 0.6605], ["O", 0.7457, 0.9673, 0.7789], ["O", 0.2646, 0.7232, 0.9225], ["O", 0.0755, 0.6979, 0.7709], ["Zr", 0.8948, 0.6447, 0.7714], ["O", 0.7649, 0.9931, 0.8658], ["O", 0.6071, 0.1424, 0.9643], ["O", 0.3895, 0.0529, 0.7576], ["O", 0.6659, 0.0021, 0.6786], ["Zr", 0.1459, 0.8364, 0.8142], ["O", 0.1941, 0.6619, 0.6016], ["Zr", 0.6151, 0.3736, 0.8402], ["O", 0.5015, 0.843, 0.5985], ["Zr", 0.5543, 0.433, 0.5837], ["Zr", 0.8693, 0.3581, 0.7503], ["O", 0.0556, 0.3451, 0.7804], ["Zr", 0.6256, 0.0954, 0.8877], ["Zr", 0.5917, 0.7141, 0.5635], ["O", 0.0372, 0.4721, 0.4549], ["O", 0.0479, 0.8159, 0.0093], ["O", 0.6428, 0.5864, 0.9683], ["O", 0.6984, 0.7203, 0.6781], ["O", 0.1948, 0.4181, 0.6289], ["O", 0.2291, 0.8374, 0.6718], ["O", 0.3011, 0.1478, 0.5808], ["O", 0.39, 0.0744, 0.6571], ["O", 0.9018, 0.7344, 0.9451], ["O", 0.5624, 0.5023, 0.5187], ["Zr", 0.3387, 0.7591, 0.6167], ["O", 0.0242, 0.8846, 0.5735], ["O", 0.7165, 0.7625, 0.8836], ["Zr", 0.352, 0.8768, 0.9131], ["O", 0.012, 0.9615, 0.8176], ["O", 0.0488, 0.7393, 0.8697], ["O", 0.5743, 0.1352, 0.5995], ["O", 0.7302, 0.8397, 0.5838], ["O", 0.8211, 0.4115, 0.9607], ["O", 0.4858, 0.4889, 0.8815], ["Zr", 0.2283, 0.6959, 0.7239], ["Zr", 0.0875, 0.1119, 0.9181], ["O", 0.3681, 0.3266, 0.7131], ["O", 0.9872, 0.2045, 0.8614], ["O", 0.0113, 0.32, 0.6966], ["O", 0.3733, 0.3938, 0.4847], ["O", 0.0236, 0.4497, 0.8812], ["O", 0.6566, 0.5845, 0.603], ["O", 0.5852, 0.193, 0.7178], ["O", 0.7376, 0.2461, 0.8697], ["O", 0.5632, 0.09, 0.8146], ["O", 0.1174, 0.1298, 0.99], ["O", 0.4812, 0.4269, 0.7938], ["Zr", 0.4398, 0.0238, 0.5843], ["O", 0.4075, 0.705, 0.6767], ["Zr", 0.249, 0.5054, 0.5714], ["Zr", 0.5472, 0.6959, 0.7199], ["Zr", 0.5452, 0.3686, 0.7298], ["O", 0.2719, 0.954, 0.8471], ["O", 0.4364, 0.3094, 0.9617], ["O", 0.5027, 0.7539, 0.9401], ["O", 0.2328, 0.9982, 0.9405], ["Zr", 0.0549, 0.8274, 0.6401], ["O", 0.04, 0.1891, 0.5967], ["Zr", 0.6137, 0.6284, 0.9044], ["O", 0.3921, 0.6356, 0.7572], ["O", 0.6396, 0.135, 0.4836], ["O", 0.2393, 0.86, 0.7555]]}, "structure_after_r2scan": {"lattice_angstrom": [[11.106, 0.0, 0.0], [0.0, 11.106, 0.0], [0.0, 0.0, 29.768]], "sites_fractional": [["Si", 0.9961, 0.9716, 0.4672], ["Ge", 0.2506, 0.274, 0.4796], ["Si", 0.0602, 0.5441, 0.5009], ["Ge", 0.2715, 0.7568, 0.4806], ["Si", 0.5239, 0.0453, 0.4647], ["Ge", 0.7521, 0.2335, 0.4688], ["Si", 0.483, 0.4781, 0.4739], ["Ge", 0.7692, 0.7809, 0.4592], ["Si", 0.1266, 0.3869, 0.4224], ["Ge", 0.3719, 0.1468, 0.4214], ["Si", 0.1347, 0.8601, 0.4241], ["Ge", 0.3869, 0.6308, 0.4256], ["Si", 0.6211, 0.3709, 0.4258], ["Ge", 0.8927, 0.1216, 0.4217], ["Si", 0.6173, 0.8916, 0.4184], ["Ge", 0.8789, 0.6316, 0.4137], ["Si", 0.0086, 0.256, 0.3747], ["Ge", 0.2499, 0.0017, 0.3765], ["Si", 0.0143, 0.7546, 0.3723], ["Ge", 0.2541, 0.5071, 0.3752], ["Si", 0.5054, 0.2523, 0.3731], ["Ge", 0.7537, 0.007, 0.3731], ["Si", 0.5048, 0.7502, 0.3744], ["Ge", 0.7423, 0.4934, 0.3752], ["Si", 0.1223, 0.125, 0.3265], ["Ge", 0.3778, 0.375, 0.3265], ["Si", 0.1223, 0.625, 0.3265], ["Ge", 0.3778, 0.875, 0.3265], ["Si", 0.6223, 0.125, 0.3265], ["Ge", 0.8778, 0.375, 0.3265], ["Si", 0.6223, 0.625, 0.3265], ["Ge", 0.8778, 0.875, 0.3265], ["Si", 0.0027, 0.0, 0.2798], ["Ge", 0.2472, 0.25, 0.2798], ["Si", 0.0027, 0.5, 0.2798], ["Ge", 0.2472, 0.75, 0.2798], ["Si", 0.5027, 0.0, 0.2798], ["Ge", 0.7472, 0.25, 0.2798], ["Si", 0.5027, 0.5, 0.2798], ["Ge", 0.7472, 0.75, 0.2798], ["Si", 0.1223, 0.375, 0.2332], ["Ge", 0.3778, 0.125, 0.2332], ["Si", 0.1223, 0.875, 0.2332], ["Ge", 0.3778, 0.625, 0.2332], ["Si", 0.6223, 0.375, 0.2332], ["Ge", 0.8778, 0.125, 0.2332], ["Si", 0.6223, 0.875, 0.2332], ["Ge", 0.8778, 0.625, 0.2332], ["Si", 0.0027, 0.25, 0.1865], ["Ge", 0.2472, 0.0, 0.1865], ["Si", 0.0027, 0.75, 0.1865], ["Ge", 0.2472, 0.5, 0.1865], ["Si", 0.5027, 0.25, 0.1865], ["Ge", 0.7472, 0.0, 0.1865], ["Si", 0.5027, 0.75, 0.1865], ["Ge", 0.7472, 0.5, 0.1865], ["Si", 0.1223, 0.125, 0.1399], ["Ge", 0.3778, 0.375, 0.1399], ["Si", 0.1223, 0.625, 0.1399], ["Ge", 0.3778, 0.875, 0.1399], ["Si", 0.6223, 0.125, 0.1399], ["Ge", 0.8778, 0.375, 0.1399], ["Si", 0.6223, 0.625, 0.1399], ["Ge", 0.8778, 0.875, 0.1399], ["Si", 0.9945, 0.0054, 0.0931], ["Ge", 0.2465, 0.2527, 0.0911], ["Si", 0.999, 0.4999, 0.0936], ["Ge", 0.2455, 0.7485, 0.0917], ["Si", 0.5016, 0.9988, 0.0926], ["Ge", 0.7467, 0.248, 0.0935], ["Si", 0.4976, 0.4995, 0.0902], ["Ge", 0.7439, 0.7529, 0.0908], ["Si", 0.1092, 0.3735, 0.0444], ["Ge", 0.3831, 0.1278, 0.0455], ["Si", 0.1195, 0.8836, 0.0485], ["Ge", 0.372, 0.6254, 0.0399], ["Si", 0.6171, 0.3633, 0.0465], ["Ge", 0.8587, 0.1165, 0.0431], ["Si", 0.6195, 0.8812, 0.0423], ["Ge", 0.8706, 0.6167, 0.0469], ["Si", 0.004, 0.226, 0.0014], ["Ge", 0.2464, 0.0035, 0.0035], ["Si", 0.9808, 0.7018, 0.9879], ["Ge", 0.2095, 0.5176, 0.9963], ["Si", 0.5143, 0.2328, 0.9967], ["Ge", 0.728, 0.0059, 0.9858], ["Si", 0.4742, 0.7786, 0.9969], ["Ge", 0.738, 0.4911, 0.0023], ["O", 0.4634, 0.9887, 0.8873], ["Zr", 0.0061, 0.119, 0.6665], ["Zr", 0.132, 0.0343, 0.5723], ["O", 0.4555, 0.9971, 0.5092], ["Zr", 0.2488, 0.9707, 0.7081], ["Zr", 0.5799, 0.0143, 0.7506], ["O", 0.9111, 0.7037, 0.617], ["O", 0.9519, 0.633, 0.515], ["O", 0.672, 0.3299, 0.7794], ["Zr", 0.8613, 0.3579, 0.9004], ["Zr", 0.3531, 0.3474, 0.9056], ["O", 0.2489, 0.213, 0.8011], ["O", 0.1176, 0.0879, 0.7265], ["O", 0.084, 0.4398, 0.5375], ["O", 0.9663, 0.9699, 0.9143], ["O", 0.1248, 0.9899, 0.6443], ["O", 0.4156, 0.5968, 0.5852], ["O", 0.7165, 0.7231, 0.5123], ["O", 0.3669, 0.8793, 0.9865], ["Zr", 0.8805, 0.8223, 0.8895], ["Zr", 0.037, 0.4692, 0.6702], ["O", 0.0617, 0.6499, 0.6819], ["Zr", 0.8657, 0.284, 0.5859], ["Zr", 0.6504, 0.1798, 0.6541], ["O", 0.2219, 0.2158, 0.8919], ["O", 0.1914, 0.612, 0.5036], ["O", 0.1779, 0.2281, 0.6643], ["O", 0.9251, 0.9133, 0.6697], ["O", 0.8735, 0.5165, 0.7154], ["O", 0.7253, 0.3384, 0.6937], ["Zr", 0.3839, 0.5727, 0.8207], ["O", 0.5386, 0.8378, 0.7622], ["O", 0.5785, 0.514, 0.7033], ["O", 0.2432, 0.4686, 0.9403], ["Zr", 0.6616, 0.7966, 0.8175], ["O", 0.8624, 0.4609, 0.8028], ["Zr", 0.1491, 0.5873, 0.8899], ["O", 0.1628, 0.4703, 0.723], ["O", 0.8402, 0.7541, 0.8232], ["O", 0.2504, 0.4447, 0.8541], ["Zr", 0.8843, 0.7644, 0.5547], ["O", 0.0696, 0.034, 0.508], ["O", 0.5105, 0.3282, 0.6524], ["O", 0.8559, 0.1606, 0.7672], ["Zr", 0.3474, 0.2229, 0.6428], ["O", 0.9662, 0.2396, 0.9473], ["O", 0.3609, 0.3625, 0.5872], ["Zr", 0.1171, 0.3077, 0.8402], ["O", 0.2191, 0.654, 0.8242], ["O", 0.8248, 0.2705, 0.521], ["O", 0.8278, 0.1568, 0.6385], ["O", 0.6831, 0.3104, 0.596], ["O", 0.6791, 0.6542, 0.7753], ["O", 0.0889, 0.6124, 0.9685], ["O", 0.2716, 0.9015, 0.5849], ["Zr", 0.362, 0.0778, 0.8239], ["Zr", 0.8575, 0.0651, 0.822], ["O", 0.4846, 0.2403, 0.8733], ["Zr", 0.1786, 0.2747, 0.7336], ["O", 0.8854, 0.4341, 0.6261], ["O", 0.8851, 0.8804, 0.4883], ["O", 0.7116, 0.4702, 0.8798], ["O", 0.5044, 0.695, 0.844], ["Zr", 0.7615, 0.8505, 0.6558], ["Zr", 0.7412, 0.5116, 0.6662], ["O", 0.7304, 0.9545, 0.7833], ["O", 0.2741, 0.7062, 0.9077], ["O", 0.035, 0.6877, 0.7721], ["Zr", 0.8638, 0.6189, 0.7769], ["O", 0.7423, 0.9773, 0.8687], ["O", 0.5978, 0.1432, 0.9638], ["O", 0.3767, 0.0217, 0.761], ["O", 0.6631, 0.9857, 0.6815], ["Zr", 0.1228, 0.8228, 0.8187], ["O", 0.1866, 0.6713, 0.5995], ["Zr", 0.6041, 0.362, 0.8406], ["O", 0.4882, 0.827, 0.5801], ["Zr", 0.5312, 0.4157, 0.5888], ["Zr", 0.8536, 0.3337, 0.7516], ["O", 0.0454, 0.3237, 0.7809], ["Zr", 0.6103, 0.0917, 0.8901], ["Zr", 0.5904, 0.6883, 0.562], ["O", 0.0323, 0.4914, 0.4492], ["O", 0.0423, 0.824, 0.007], ["O", 0.6364, 0.577, 0.9693], ["O", 0.717, 0.6997, 0.6868], ["O", 0.1561, 0.4451, 0.6243], ["O", 0.2307, 0.7976, 0.676], ["O", 0.2881, 0.1297, 0.5817], ["O", 0.3648, 0.0504, 0.6673], ["O", 0.8895, 0.7319, 0.948], ["O", 0.5552, 0.5156, 0.5214], ["Zr", 0.3437, 0.7524, 0.6171], ["O", 0.0172, 0.8758, 0.5745], ["O", 0.7021, 0.7492, 0.8868], ["Zr", 0.3441, 0.8667, 0.914], ["O", 0.9853, 0.9431, 0.8238], ["O", 0.0378, 0.7294, 0.8737], ["O", 0.5279, 0.1209, 0.608], ["O", 0.7229, 0.8126, 0.5901], ["O", 0.8253, 0.4169, 0.9602], ["O", 0.4744, 0.481, 0.8804], ["Zr", 0.1844, 0.662, 0.7331], ["Zr", 0.0784, 0.1012, 0.9193], ["O", 0.3551, 0.2954, 0.7157], ["O", 0.9832, 0.1902, 0.862], ["O", 0.9863, 0.2944, 0.6984], ["O", 0.3672, 0.4009, 0.4915], ["O", 0.0177, 0.4383, 0.881], ["O", 0.6457, 0.5609, 0.6069], ["O", 0.5716, 0.1745, 0.7173], ["O", 0.7339, 0.2306, 0.8691], ["O", 0.5481, 0.0865, 0.8152], ["O", 0.1132, 0.1285, 0.9894], ["O", 0.4713, 0.4239, 0.7937], ["Zr", 0.4254, 0.0061, 0.5739], ["O", 0.4638, 0.7428, 0.6682], ["Zr", 0.2369, 0.5042, 0.5712], ["Zr", 0.5351, 0.6857, 0.7232], ["Zr", 0.5312, 0.3521, 0.7297], ["O", 0.254, 0.9342, 0.8498], ["O", 0.4268, 0.3126, 0.965], ["O", 0.4955, 0.7537, 0.9426], ["O", 0.2229, 0.9879, 0.9419], ["Zr", 0.0609, 0.7992, 0.6377], ["O", 0.0182, 0.1668, 0.5967], ["Zr", 0.596, 0.6173, 0.9067], ["O", 0.3731, 0.6274, 0.7533], ["O", 0.6351, 0.1269, 0.484], ["O", 0.2059, 0.8404, 0.7591]]}, "definitions": "The barrier for holes is the channel's valence edge less the insulator's, and that for electrons is the insulator's conduction edge less the channel's. By our own rule, the glass's valence edge passes over one filled level for every 20 anions, which in oxides usually puts it 0.2 to 0.7 eV under the highest, and with nitrogen can put it further. Its conduction edge passes over up to as many empty levels that are spread over fewer than ten atoms.", "run_times": ["r²SCAN and HSE06 on the channel's crystal in our DFT code (8 atoms): 40 s on 16 vCPUs (AMD EPYC).", "melt, quench and vibrations of the glass with PET-MAD, 6 runs (99 atoms): 888 to 1,535 s each on 4 vCPUs (AMD EPYC, Intel Xeon).", "r²SCAN relaxation of the glass in our DFT code, 6 runs (99 atoms): 70 to 394 s each on 16 vCPUs (AMD EPYC, Intel Xeon).", "levels of the glass in our DFT code, once with HSE06 and twice with dielectric-dependent PBE0, 6 runs (99 atoms): 195 to 486 s each on 16 vCPUs (AMD EPYC, Intel Xeon).", "melt and quench of the insulator on the channel with PET-MAD, 4 runs (218 atoms): 1,588 to 2,512 s each on 16 vCPUs (AMD EPYC).", "r²SCAN dynamics of the stack in our DFT code, 156 runs (218 atoms): 641 to 4,249 s each on 16 vCPUs (AMD EPYC, Intel Xeon).", "r²SCAN relaxation of the stack in our DFT code, 8 runs (218 atoms): 167 to 332 s each on 16 vCPUs (AMD EPYC)."]}